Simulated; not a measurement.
{"formula": "CdGeAsP", "space_group": "I2_12_12_1", "property": "surface energy and band edges", "of": {"face": "(0 0 1)", "terminations": ["2 As, with CdGe at 1.45 Å beneath it as cut", "CdGe, with 2 P at 1.32 Å beneath it as cut"]}, "method": {"name": "r²SCAN on a slab", "program": "dft"}, "notes": ["The cut breaks 5.8 Cd–As (2.63 Å) and 5.8 Ge–As (2.43 Å) bonds per nm², for the two new faces together.", "The slab's two sides differ, so its energy and stress are their means, and any pair of numbers is in the order of the terminations.", "The slab is bare and stoichiometric. A learned potential (PET-OMat) chose its cut."], "caution": "Some of these results are doubtful; see the notes after them.", "values": {"mean_surface_energy_J_per_m2": null, "ionisation_energy_eV": null, "electron_affinity_eV": null}, "structure": {"cell": {"a": 5.821, "b": 5.907, "c": 11.077}, "sites": [["Cd", "4c", 0, 0.25, 0.1162], ["Ge", "4c", 0, 0.25, 0.622], ["As", "4a", 0.2748, 0, 0.25], ["P", "4b", 0.25, 0.5369, 0]], "relaxed_in": "r²SCAN", "starting_structure": "a calculated one from the Materials Project", "slab": {"atoms": 64, "thickness_A": 22.2, "surface_cell": {"a": 8.29, "b": 8.29, "gamma": 89.2}}}, "ground_state": {"method": "r²SCAN", "program": "dft", "energy_above_hull_meV_per_atom": 6, "magnetic_order": "none"}, "notes_on_the_results": {"notes": ["As cut, the slab has an electric field inside, from a polar cut or from charge that passes between its sides, and it wasn't relaxed. Another termination of this face needn't have one. Such a field tilts a slab's levels, and makes its energy depend on its thickness. So its figures are unreliable, and none is given as a value.", "The remaining notes are on the crystal's structure and ground state.", "At its size, the gap in r²SCAN is typically 20 to 40% too narrow, by our tests, and can be under half the real one."], "on_the_method": {"known_error": "None applies, since it gives no value."}}, "run_times": {"this_property": ["The learned potential PET-OMat, first guess at the structure, which DFT may not use (8 atoms): 11 s on 4 vCPUs (Intel Xeon).", "The learned potential PET-OMat, screening and relaxations of candidate slabs, 4 runs (at most 128 atoms): from 55 s (1 face) to 5.6 min (14 faces) on 16 vCPUs, summing to 8.7 min.", "r²SCAN single point, 25 runs: from 20 s (16 atoms, 112 k-points) to 3.9 min (64 atoms, 48 k-points, cell with vacuum) on 16 vCPUs (AMD EPYC), summing to 30 min.", "r²SCAN single point, 4 runs: from 16 s (8 atoms, 175 k-points) to 45 s (16 atoms, 105 k-points) on 4 vCPUs (AMD EPYC), summing to 2.1 min.", "r²SCAN relaxation in a fixed cell, 8 runs (cell with vacuum): from 37 s (24 atoms, 16 k-points, 6 steps) to 3.4 min (64 atoms, 12 k-points, 8 steps) on 16 vCPUs (AMD EPYC), summing to 13 min.", "r²SCAN single point with band energies, 4 runs (cell with vacuum): from 1.7 min (40 atoms, 25 k-points, bands at 20 k-points) to 3.1 min (64 atoms, 15 k-points, bands at 17 k-points) on 16 vCPUs (AMD EPYC), summing to 9.9 min.", "r²SCAN single point with band energies, 2 runs (8 atoms, bands at 1 k-point): 8 s (75 k-points) and 11 s (5×5×5 k-mesh) on 4 vCPUs (AMD EPYC).", "HSE06 single point with band energies (8 atoms, 75 k-points, bands at 3 k-points): 33 s on 16 vCPUs (AMD EPYC).", "HSE06 single point, 3 runs (cell with vacuum): from 7.5 min (24 atoms, 9 k-points) to 93 min (48 atoms, 6 k-points) on 16 vCPUs (AMD EPYC), summing to 2.8 h.", "Together these used 61 vCPU-hours.", "These runs were for 6 cuts of its faces together."]}}